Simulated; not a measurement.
{"formula": "Rh2MnPb", "space_group": "Fm-3m", "property": "orbital make-up of the electronic states", "method": {"name": "r²SCAN, with Löwdin's projections of the states", "program": "our DFT code", "known_error": "In our tests on 61 crystals, our DFT code and VASP agreed within 0.05 eV on a centre and 1 point on a share nine times in ten, but another choice of orbitals often changes a share by 10 to 60% of itself, and typically moves a centre by 0.1 eV, or by 0.3 for an early metal's d and 0.7 for a metal's p."}, "notes": ["Our DFT code projects the states on free atoms' orbitals, made orthogonal by Löwdin's method, and our own script averages over energy, so counts and shares are approximate.", "A shell's centre is the mean energy of the middle 80% of its filled states, over all its element's atoms, and its marks are the means around their 10% and 90% points. Its count includes its share of the bonds, so a formally empty shell has one too.", "Energies are from the Fermi level, and states are counted down to −12 eV, or −17 for Pb 6s and Pb 6p. A shell may have gaps between its marks, so its centre is a mean and needn't be a level. Weight in a distant band can pull a mark far out, and the centre too.", "Densities of states are of both spins, and are converged to about 5%, except beside narrow peaks and in dips. Those at the Fermi level are averaged over about 0.1 eV, so beside a steep edge they take in its tail.", "The rest of the states lies in shells that aren't named, such as most elements' outer s, or in no orbital, as between the atoms. Most metals' empty p shells aren't projected on, so their neighbours' counts and shares take in part of that weight.", "These states are calculated without spin–orbit coupling, which would split Pb 6p.", "The remaining notes are on the crystal's structure and ground state.", "r²SCAN can give a metal moments that are too large, or that the real one lacks, and can choose the wrong order."], "structure": {"cell": {"a": 6.357}, "sites": [["Rh", "8c", 0.25, 0.25, 0.25], ["Mn", "4a", 0, 0, 0], ["Pb", "4b", 0.5, 0.5, 0.5]], "relaxed_in": "r²SCAN", "starting_structure": "a measured one from the Crystallography Open Database"}, "values": {"filled_shells": {"Rh 4d": {"electrons_per_atom": 8.5, "centre_eV": -2.71, "lower_mark_eV": -4.7, "upper_mark_eV": -1.3}, "Mn 3d": {"electrons_per_atom": 5.5, "centre_eV": -3.16, "lower_mark_eV": -4.7, "upper_mark_eV": -1.4}, "Pb 6s": {"electrons_per_atom": 1.5, "centre_eV": -10.08, "lower_mark_eV": -10.9, "upper_mark_eV": -5.7}, "Pb 6p": {"electrons_per_atom": 2.8, "centre_eV": -4.26, "lower_mark_eV": -6.0, "upper_mark_eV": -1.4}}, "states_at_the_fermi_level_per_eV_per_atom": 0.32, "mean_states_per_eV_per_atom_in_ranges_from_the_fermi_level": {"−1.5 to 0 eV": 0.64, "−0.3 to 0 eV": 0.34, "0 to 0.3 eV": 0.33, "0 to 1.5 eV": 0.54}, "shares_at_the_fermi_level_percent": {"Rh 4d": 58, "Pb 6p": 20, "Mn 3d": 8, "Pb 6s": 2, "the rest": 11}, "states_at_the_fermi_level_per_eV_per_atom_of_its_element": {"Rh 4d": 0.37, "Mn 3d": 0.1, "Pb 6s": 0.032, "Pb 6p": 0.25}}, "ground_state": {"method": "r²SCAN", "program": "our DFT code", "energy_above_hull_meV_per_atom": 4, "magnetic_order": "ferromagnetic"}, "notes_on_the_results": {"notes": ["Within 1.5 eV of the Fermi level the density of states, per eV and atom and averaged over about 0.1 eV, is highest (1.45) at −1.45 eV. Within 1.5 eV of the Fermi level it is lowest (0.19) at −0.45 eV."]}, "run_times": {"this_property": ["Our DFT code, r²SCAN single point with density of states (4 atoms, 10×10×10 k-mesh, 18×18×18 k-mesh for the density of states, spin-polarised): 25 s on 4 vCPUs (AMD EPYC)."]}}